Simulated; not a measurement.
{"formula": "Tl2TiW3O12", "space_group": "R-3m", "property": "orbital make-up of the electronic states", "method": {"name": "r²SCAN, with Löwdin's projections of the states", "program": "our DFT code", "known_error": "In our tests on 61 crystals, our DFT code and VASP agreed within 0.05 eV on a centre and 1 point on a share nine times in ten, but another choice of orbitals often changes a share by 10 to 60% of itself, and typically moves a centre by 0.1 eV, or by 0.3 for an early metal's d and 0.7 for a metal's p."}, "notes": ["Our DFT code projects the states on free atoms' orbitals, made orthogonal by Löwdin's method, and our own script averages over energy, so counts and shares are approximate.", "A shell's centre is the mean energy of the middle 80% of its filled states, over all its element's atoms, and its marks are the means around their 10% and 90% points. Its count includes its share of the bonds, so a formally empty shell has one too.", "What a shell has below the lowest energy that is counted, as in the 2s bands of N, O and F, is left out, so its count can be short.", "Energies are from the valence-band top, and states are counted down to −12 eV, or −17 for Tl 6s. A shell may have gaps between its marks, so its centre is a mean and needn't be a level. Weight in a distant band can pull a mark far out, and the centre too.", "The shares of the highest filled and the lowest empty state are means over any states that are degenerate with them. Those within 0.3 eV can differ, since a flatter band nearby can outweigh that state.", "The rest of the states lies in shells that aren't named, such as most elements' outer s, or in no orbital, as between the atoms. Most metals' empty p shells aren't projected on, so their neighbours' counts and shares take in part of that weight.", "These states are calculated without spin–orbit coupling, which would split Tl 6p and W 5d.", "The remaining notes are on the crystal's structure and ground state.", "The gap in r²SCAN is typically 20 to 30% too narrow, by our tests.", "With spin–orbit coupling a gap in r²SCAN is usually too narrow, so it needn't be nearer the real one than the gap without."], "caution": "The crystal's structure or ground state is in some doubt; see the notes after the results.", "values": {"filled_shells": {"Tl 6s": {"electrons_per_atom": 1.9, "centre_eV": -2.79, "lower_mark_eV": -4.7, "upper_mark_eV": -1.0}, "Tl 6p": {"electrons_per_atom": 0.4, "centre_eV": -2.51, "lower_mark_eV": -4.8, "upper_mark_eV": -0.7}, "Ti 3d": {"electrons_per_atom": 1.9, "centre_eV": -2.82, "lower_mark_eV": -5.0, "upper_mark_eV": -1.1}, "W 5d": {"electrons_per_atom": 3.0, "centre_eV": -4.17, "lower_mark_eV": -6.0, "upper_mark_eV": -1.9}, "O 2p": {"electrons_per_atom": 4.8, "centre_eV": -2.29, "lower_mark_eV": -5.1, "upper_mark_eV": -0.4}}, "shares_within_0.3_eV_of_the_valence_band_top_percent": {"O 2p": 95, "Tl 6s": 2, "W 5d": 1, "the rest": 1}, "shares_within_0.3_eV_of_the_conduction_band_bottom_percent": {"W 5d": 68, "O 2p": 26, "Tl 6p": 2, "Ti 3d": 2, "the rest": 2}, "shares_of_the_highest_filled_state_percent": {"O 2p": 97, "Tl 6s": 1, "W 5d": 1, "the rest": 1}, "shares_of_the_lowest_empty_state_percent": {"W 5d": 67, "O 2p": 18, "Ti 3d": 9, "Tl 6p": 2, "the rest": 4}}, "structure": {"cell": {"a": 7.262, "c": 17.625}, "sites": [["Tl", "6c", 0, 0, 0.3502], ["Ti", "3a", 0, 0, 0], ["W", "9d", 0.5, 0, 0.5], ["O", "18h", 0.1227, 0.8773, 0.1884], ["O", "18h", 0.1255, 0.8745, 0.9356]], "relaxed_in": "r²SCAN", "starting_structure": "a calculated one from the Alexandria database"}, "ground_state": {"method": "r²SCAN", "program": "our DFT code", "energy_above_hull_meV_per_atom": 26, "magnetic_order": "none"}, "notes_on_the_results": {"notes": ["The remaining notes are on the crystal's structure and ground state.", "The crystal lies 26 meV per atom above another structure of this formula, one built by analogy with a form of Tl₂TiTe₃O₁₂, in space group C2."]}, "run_times": {"this_property": ["Our DFT code, r²SCAN single point with density of states (18 atoms, 5×5×5 k-mesh, 10×10×10 k-mesh for the density of states): 12 s on 16 vCPUs (AMD EPYC)."]}}